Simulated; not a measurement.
{"formula": "Ba6Sb2AsSe", "space_group": "P2_1/c", "property": "band gap", "method": {"name": "HSE06, without phonons or spin–orbit coupling", "program": "dft", "known_error": "In our tests HSE06 left no gap in two magnets that are measured to have one of about 1 eV or more."}, "notes": ["The calculation keeps the crystal's symmetry, so it could miss a gap that needs orbitals or charges to order, or atoms to pair."], "caution": "The crystal's structure or ground state is in some doubt; see the notes after the results.", "structure": {"cell": {"a": 8.01, "b": 9.13, "c": 14.176, "beta": 123.99}, "sites": [["Ba", "4e", 0.1081, 0.0546, 0.2485], ["Ba", "4e", 0.2411, 0.6921, 0.0672], ["Ba", "4e", 0.3917, 0.1845, 0.0688], ["Sb", "4e", 0.2942, 0.0988, 0.7485], ["As", "2a", 0, 0, 0], ["Se", "2d", 0.5, 0, 0.5]], "relaxed_in": "r²SCAN+rVV10", "starting_structure": "a calculated one from the Alexandria database"}, "values": {"band_gap_eV": 0.0}, "ground_state": {"method": "r²SCAN+rVV10", "program": "dft", "energy_above_hull_meV_per_atom": 87, "band_gap_eV": 0.0, "band_gap_with_spin_orbit_eV": 0.0, "magnetic_order": "ferromagnetic", "kind_of_order_is_decided_in_this_method": false}, "notes_on_the_results": {"notes": ["It isn't counted as a half-metal in HSE06: the minority spin has a gap of 1.46 eV, but the Fermi level lies at or beyond its upper edge.", "The remaining notes are on the crystal's structure and ground state.", "The magnetic order is undecided, since a rougher run with opposed spins, which are slight within the atomic spheres, ended near or below parallel spins and wasn't followed up. DFT often gives a metal weak moments that the real one lacks, so this one's may not be real."]}, "run_times": {"this_property": ["HSE06 single point with band energies (20 atoms, 12 k-points, bands at 12 k-points, spin-polarised): 2.1 min on 32 vCPUs (Intel Xeon)."]}}